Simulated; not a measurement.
{"formula": "CaZn2N2", "space_group": "P-3m1", "property": "the band gap in the modified Becke–Johnson potential, a semilocal stand-in for a hybrid", "method": {"name": "the mBJ potential, starting from the crystal as relaxed in r²SCAN", "program": "VASP 6.6.1", "run_in": "mBJ", "in_general": "Tran and Blaha's potential (2009) is made for gaps. It is self-consistent on the ground state's structure and magnetic order, without spin–orbit coupling. In our tests against measured gaps, it erred by 0.2 eV without bias for 29 common s–p semiconductors, where r²SCAN was 0.55 too low. mBJ averaged 0.7 too low for wide-gap insulators, 0.4 for empty d shells and 1.3 for copper(I). Open d shells can be far off. VASP gives the potential and its levels, and our own scripts find the band edges.", "caveats": ["The authors of mBJ fitted its two parameters to the measured band gaps of 23 solids, and this crystal may have been among them."]}, "structure": {"cell": {"a": 3.44, "c": 5.977}, "sites": [["Ca", "1a", 0, 0, 0], ["Zn", "2d", "1/3", "2/3", 0.3617], ["N", "2d", "1/3", "2/3", 0.7387]], "relaxed_in": "r²SCAN", "starting_structure": "a calculated one from the Materials Project"}, "values": {"band_gap_in_mBJ_in_eV": 1.85, "excess_of_the_least_direct_gap_over_the_band_gap_in_mBJ_in_eV": 0}, "notes_on_the_results": {"notes": ["Band gap in mBJ, by VASP, on the structure that r²SCAN gave: 1.85 eV, direct, at Γ.", "The potential's strength c, which follows from the cell's mean of |∇ρ|/ρ, is 1.32. Becke and Johnson's own potential has c = 1.", "Band gap in r²SCAN itself, by our DFT code in the ground state: 1.13 eV, direct, at Γ."]}, "run_times": {"this_calculation": ["VASP, mBJ ground state and band-edge search (5 atoms, 196 k-points): 49 s on 16 vCPUs (AMD EPYC)."]}}